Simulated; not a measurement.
{"material": "amorphous Ga₀.₈Nb₀.₂O₁.₇ on 4H-SiC", "family": "amorphous insulators on GaN and silicon carbide", "design": {"channel": "4H-SiC", "host": "Ga", "guest": "Nb", "share": 0.2, "nitrogen": 0}, "what": "one cell of amorphous Ga₀.₈Nb₀.₂O₁.₇", "formula": "Ga35Nb9O75", "method": "Quenched from the melt with the learned potential PET-MAD, which also gave the vibrations, and relaxed with its cell in r²SCAN (our DFT code). The gap with vibrations is from one snapshot, so its difference from the gap at rest is noisy. A gap is at Γ. It passes over one filled level for every 20 anions, and up to as many empty ones that are spread over fewer than ten atoms. The optical permittivity is from r²SCAN in VASP.", "check_against_measurements": {"summary": "Barriers for holes were compared with 18 photoemission values from three groups, mostly of simple oxides on GaN. A change of insulator within one group's values was 0.63 eV off, against 1.03 eV for predicting no change, but among the metal oxides alone it was hardly better than predicting no change. Barriers for electrons failed the same check (1.6 eV off, no better than no change), and oxynitrides, the interface's own dipole and the other properties are unchecked.", "properties": {"barrier for holes": {"bar": "missed, with an error in a change of 0.63 eV, where 0.5 was allowed and predicting no change gives 1.03", "least_change_taken_as_resolved": "0.65 eV"}}, "failed": {"barrier for electrons": "an error in a change of 1.63 eV, against a bar of 0.50 and 1.60 for predicting no change"}}, "known_limit": "Against 12 measured cases on GaN and SiC, ten of this method's conduction edges were within about 0.8 eV, as often high as low. MgO's was about 3 eV too low, and that of an oxide of Al and Ti 1.5 eV too high. So a change in the barrier for electrons between insulators was no better than predicting none.", "caveats": ["By our own rule, a cell is partly crystallised if its cations' strongest Bragg peak is over half a perfect crystal's. Glassy ones have 0.15 to 0.4 of it, and some lie between.", "The hybrid's gaps of these glasses can miss those of real films by about 2 eV either way. Silica's is 9.9 eV against a measured 8.9 (Afanas'ev and Stesmans, 2000), and MgO's barriers on GaN are 2.3 eV for holes and 0.1 for electrons, against a measured 1.2 and 2.8 (Supardan and colleagues, 2019)."], "quench_ps": 14.4, "partly_crystallised": false, "density_g_cm3": 4.563, "optical_permittivity_zz": 3.404, "gap_ev": {"r2scan": 3.353, "hse06": 4.489, "dielectric_dependent_pbe0": 5.672, "dielectric_dependent_pbe0_with_vibrations": 5.417}, "cations": {"Ga": {"anions_around": 4.4, "median_bond_angstrom": 1.868}, "Nb": {"anions_around": 5.222, "median_bond_angstrom": 1.911}}, "largest_force_left_ev_angstrom": 0.024, "structure_from_learned_potential": {"lattice_angstrom": [[11.783, 0.0, 0.0], [0.0, 11.783, 0.0], [0.0, 0.0, 11.783]], "sites_fractional": [["O", 0.3653, 0.6119, 0.6676], ["O", 0.0947, 0.5231, 0.2958], ["O", 0.3756, 0.7752, 0.5046], ["O", 0.0971, 0.2232, 0.8551], ["O", 0.1255, 0.316, 0.3591], ["O", 0.5647, 0.4135, 0.1843], ["O", 0.5502, 0.8727, 0.6095], ["Nb", 0.9753, 0.1052, 0.5639], ["O", 0.3741, 0.2181, 0.8137], ["O", 0.6597, 0.8875, 0.0595], ["O", 0.8173, 0.0545, 0.8853], ["O", 0.7411, 0.2637, 0.168], ["O", 0.4229, 0.8061, 0.78], ["O", 0.9627, 0.4592, 0.5118], ["Ga", 0.2267, 0.8053, 0.5193], ["O", 0.5324, 0.4321, 0.7793], ["Ga", 0.4017, 0.7189, 0.9121], ["Ga", 0.2502, 0.061, 0.5486], ["O", 0.1248, 0.1361, 0.6071], ["Nb", 0.0182, 0.9214, 0.3719], ["O", 0.1009, 0.4232, 0.0438], ["Ga", 0.0339, 0.3494, 0.9281], ["Nb", 0.5848, 0.2613, 0.1224], ["Ga", 0.4516, 0.1122, 0.72], ["Ga", 0.354, 0.8263, 0.1812], ["O", 0.3389, 0.1784, 0.4924], ["Ga", 0.8743, 0.2098, 0.1133], ["O", 0.008, 0.2538, 0.1852], ["O", 0.2476, 0.7494, 0.8887], ["Ga", 0.9675, 0.9389, 0.0982], ["Ga", 0.2637, 0.4878, 0.0501], ["Ga", 0.1293, 0.7226, 0.9868], ["O", 0.0548, 0.7747, 0.3184], ["O", 0.9309, 0.4411, 0.8417], ["Nb", 0.7244, 0.1051, 0.4105], ["O", 0.6889, 0.4673, 0.9557], ["Ga", 0.1468, 0.6656, 0.2515], ["O", 0.2479, 0.004, 0.8763], ["O", 0.4953, 0.8064, 0.2609], ["O", 0.3053, 0.9657, 0.1377], ["Ga", 0.4103, 0.4463, 0.2408], ["O", 0.1597, 0.663, 0.521], ["Ga", 0.7846, 0.723, 0.717], ["O", 0.1083, 0.8591, 0.0563], ["O", 0.7785, 0.6428, 0.8576], ["Ga", 0.5641, 0.5291, 0.0638], ["O", 0.7141, 0.4863, 0.4122], ["O", 0.639, 0.1248, 0.0273], ["O", 0.0176, 0.9583, 0.7944], ["Ga", 0.7038, 0.0131, 0.1275], ["Ga", 0.2716, 0.2633, 0.3779], ["O", 0.8554, 0.0537, 0.1251], ["Ga", 0.2853, 0.8878, 0.7769], ["Ga", 0.6645, 0.9552, 0.673], ["O", 0.6171, 0.217, 0.4127], ["O", 0.2389, 0.1507, 0.2735], ["O", 0.6737, 0.0371, 0.2772], ["O", 0.5099, 0.309, 0.9928], ["Ga", 0.6772, 0.1242, 0.8772], ["O", 0.5097, 0.6073, 0.9251], ["O", 0.1237, 0.5476, 0.7534], ["Ga", 0.6101, 0.3389, 0.6803], ["Ga", 0.4842, 0.2653, 0.4829], ["O", 0.615, 0.6638, 0.7146], ["O", 0.0462, 0.092, 0.4083], ["O", 0.4766, 0.1714, 0.1941], ["O", 0.1867, 0.6298, 0.0997], ["Ga", 0.5754, 0.782, 0.1237], ["Ga", 0.564, 0.5159, 0.4468], ["O", 0.6989, 0.2651, 0.8117], ["O", 0.2866, 0.7338, 0.288], ["O", 0.8827, 0.8061, 0.0911], ["O", 0.2671, 0.3945, 0.1832], ["O", 0.0564, 0.9925, 0.2231], ["Nb", 0.964, 0.0904, 0.8534], ["O", 0.92, 0.1576, 0.7044], ["Ga", 0.9832, 0.5897, 0.8082], ["O", 0.4053, 0.3359, 0.3583], ["Ga", 0.1897, 0.9899, 0.024], ["O", 0.9816, 0.9396, 0.5594], ["O", 0.4503, 0.5562, 0.3461], ["Nb", 0.2206, 0.5657, 0.6316], ["O", 0.4313, 0.7838, 0.0511], ["O", 0.531, 0.4041, 0.5465], ["O", 0.8951, 0.2662, 0.965], ["Nb", 0.8099, 0.4964, 0.5351], ["O", 0.2457, 0.1517, 0.0377], ["Ga", 0.02, 0.8478, 0.6864], ["O", 0.7462, 0.4179, 0.6574], ["O", 0.4096, 0.5395, 0.1087], ["Ga", 0.1071, 0.3876, 0.2004], ["O", 0.6609, 0.6526, 0.0999], ["Ga", 0.0821, 0.145, 0.2683], ["O", 0.8706, 0.9412, 0.3641], ["O", 0.1946, 0.9411, 0.4563], ["O", 0.2953, 0.4312, 0.9093], ["O", 0.5542, 0.6666, 0.4919], ["O", 0.8614, 0.1794, 0.4682], ["O", 0.6978, 0.0296, 0.5413], ["O", 0.3424, 0.0116, 0.6691], ["Ga", 0.7916, 0.3688, 0.8876], ["Ga", 0.4352, 0.7105, 0.3724], ["Ga", 0.6258, 0.5577, 0.8336], ["Ga", 0.4263, 0.3642, 0.872], ["O", 0.0357, 0.054, 0.9993], ["Ga", 0.0943, 0.4501, 0.4365], ["O", 0.5834, 0.0427, 0.7809], ["O", 0.9516, 0.7128, 0.7122], ["Nb", 0.494, 0.7326, 0.6318], ["O", 0.1794, 0.8335, 0.6715], ["O", 0.8803, 0.5585, 0.1052], ["O", 0.7958, 0.642, 0.5799], ["Nb", 0.828, 0.6708, 0.029], ["Ga", 0.2431, 0.1687, 0.8818], ["O", 0.2153, 0.4386, 0.5377], ["O", 0.7813, 0.8742, 0.721], ["Ga", 0.3379, 0.1193, 0.1588], ["O", 0.9912, 0.6711, 0.9392], ["O", 0.5303, 0.2103, 0.6303]]}, "structure_after_r2scan": {"lattice_angstrom": [[11.583, -0.063, -0.137], [-0.063, 11.597, -0.021], [-0.137, -0.021, 12.13]], "sites_fractional": [["O", 0.3598, 0.6136, 0.6626], ["O", 0.0948, 0.5222, 0.2916], ["O", 0.371, 0.7778, 0.5035], ["O", 0.1006, 0.2217, 0.8556], ["O", 0.1275, 0.312, 0.3538], ["O", 0.5709, 0.4172, 0.1946], ["O", 0.5412, 0.881, 0.6151], ["Nb", 0.9733, 0.1103, 0.5644], ["O", 0.3866, 0.2173, 0.8216], ["O", 0.6484, 0.8914, 0.0601], ["O", 0.8178, 0.0523, 0.8844], ["O", 0.7502, 0.2694, 0.1652], ["O", 0.4195, 0.8057, 0.7818], ["O", 0.9631, 0.4587, 0.5014], ["Ga", 0.2206, 0.8052, 0.5263], ["O", 0.5381, 0.4346, 0.7792], ["Ga", 0.4007, 0.7211, 0.9122], ["Ga", 0.2468, 0.0639, 0.55], ["O", 0.1251, 0.1474, 0.604], ["Nb", 0.0126, 0.9234, 0.3737], ["O", 0.1037, 0.4228, 0.0436], ["Ga", 0.0393, 0.3493, 0.9265], ["Nb", 0.5919, 0.2698, 0.1259], ["Ga", 0.4535, 0.1109, 0.722], ["Ga", 0.353, 0.8224, 0.1775], ["O", 0.3395, 0.177, 0.4901], ["Ga", 0.8792, 0.208, 0.1071], ["O", 0.0119, 0.2527, 0.1825], ["O", 0.2434, 0.7512, 0.8914], ["Ga", 0.9662, 0.9365, 0.0981], ["Ga", 0.2666, 0.4839, 0.0529], ["Ga", 0.1292, 0.7214, 0.9905], ["O", 0.0462, 0.775, 0.3175], ["O", 0.9335, 0.4395, 0.8418], ["Nb", 0.7273, 0.0992, 0.4097], ["O", 0.7026, 0.4779, 0.9595], ["Ga", 0.1419, 0.6695, 0.2492], ["O", 0.2512, 0.0054, 0.8795], ["O", 0.4968, 0.8028, 0.2589], ["O", 0.3095, 0.9656, 0.1333], ["Ga", 0.4147, 0.4478, 0.2434], ["O", 0.1492, 0.6623, 0.5219], ["Ga", 0.7825, 0.7185, 0.713], ["O", 0.1089, 0.8586, 0.0609], ["O", 0.7768, 0.6445, 0.8525], ["Ga", 0.5625, 0.52, 0.0586], ["O", 0.7045, 0.4826, 0.4132], ["O", 0.6358, 0.1337, 0.0238], ["O", 0.0221, 0.954, 0.7987], ["Ga", 0.6967, 0.018, 0.1263], ["Ga", 0.2766, 0.2613, 0.3741], ["O", 0.8523, 0.0519, 0.1188], ["Ga", 0.2801, 0.8885, 0.7791], ["Ga", 0.6684, 0.958, 0.67], ["O", 0.617, 0.2095, 0.4191], ["O", 0.2422, 0.1455, 0.2728], ["O", 0.6735, 0.0436, 0.272], ["O", 0.5215, 0.3429, 0.0008], ["Ga", 0.6778, 0.1248, 0.8797], ["O", 0.5045, 0.602, 0.9228], ["O", 0.1244, 0.5391, 0.748], ["Ga", 0.6116, 0.3393, 0.6806], ["Ga", 0.4863, 0.2625, 0.4865], ["O", 0.6116, 0.6665, 0.7137], ["O", 0.046, 0.0929, 0.4096], ["O", 0.481, 0.1767, 0.1889], ["O", 0.1877, 0.631, 0.1034], ["Ga", 0.5761, 0.7771, 0.1258], ["Ga", 0.556, 0.5178, 0.4535], ["O", 0.6977, 0.2677, 0.8159], ["O", 0.2835, 0.7394, 0.2876], ["O", 0.8785, 0.8012, 0.0845], ["O", 0.2701, 0.3909, 0.1845], ["O", 0.0469, 0.9922, 0.2279], ["Nb", 0.9668, 0.088, 0.8537], ["O", 0.9208, 0.1493, 0.7048], ["Ga", 0.9877, 0.5884, 0.8064], ["O", 0.4126, 0.3347, 0.3585], ["Ga", 0.1917, 0.9906, 0.0215], ["O", 0.9797, 0.9434, 0.5614], ["O", 0.4432, 0.559, 0.3505], ["Nb", 0.2135, 0.5614, 0.6257], ["O", 0.429, 0.7776, 0.0523], ["O", 0.5247, 0.4052, 0.5521], ["O", 0.8987, 0.2654, 0.9645], ["Nb", 0.8084, 0.4895, 0.5298], ["O", 0.2498, 0.1556, 0.0374], ["Ga", 0.0112, 0.8505, 0.6858], ["O", 0.7536, 0.4017, 0.6457], ["O", 0.4122, 0.5393, 0.1117], ["Ga", 0.1079, 0.3886, 0.1965], ["O", 0.6621, 0.6488, 0.0951], ["Ga", 0.0819, 0.1468, 0.274], ["O", 0.8616, 0.9472, 0.3707], ["O", 0.189, 0.9407, 0.4611], ["O", 0.295, 0.4203, 0.9166], ["O", 0.5515, 0.6711, 0.4968], ["O", 0.8612, 0.1856, 0.468], ["O", 0.7038, 0.0216, 0.5373], ["O", 0.3352, 0.0154, 0.6731], ["Ga", 0.794, 0.3704, 0.8915], ["Ga", 0.432, 0.7168, 0.3739], ["Ga", 0.6273, 0.5646, 0.8364], ["Ga", 0.4331, 0.3695, 0.8738], ["O", 0.0356, 0.0528, 0.9997], ["Ga", 0.0937, 0.447, 0.4276], ["O", 0.5879, 0.0406, 0.7799], ["O", 0.9514, 0.7086, 0.7119], ["Nb", 0.4883, 0.7355, 0.6325], ["O", 0.1748, 0.8324, 0.6729], ["O", 0.89, 0.5546, 0.1059], ["O", 0.7914, 0.6345, 0.5811], ["Nb", 0.8284, 0.6599, 0.026], ["Ga", 0.2512, 0.1726, 0.8867], ["O", 0.2142, 0.4348, 0.5314], ["O", 0.7883, 0.8731, 0.712], ["Ga", 0.3387, 0.1211, 0.1593], ["O", 0.9917, 0.6661, 0.9369], ["O", 0.5321, 0.2069, 0.6316]]}, "run_times": ["r²SCAN and HSE06 on the channel's crystal in our DFT code (8 atoms): 8 s on 16 vCPUs (Intel Xeon).", "melt, quench and vibrations of the glass with PET-MAD, 6 runs (119 atoms): 2,538 to 2,994 s each on 4 vCPUs (AMD EPYC).", "r²SCAN relaxation of the glass in our DFT code, 6 runs (119 atoms): 226 to 784 s each on 16 vCPUs (AMD EPYC).", "levels of the glass in our DFT code, once with HSE06 and twice with dielectric-dependent PBE0, 6 runs (119 atoms): 378 to 863 s each on 16 vCPUs (AMD EPYC, Intel Xeon).", "melt and quench of the insulator on the channel with PET-MAD, 10 runs (288 atoms): 868 to 2,903 s each on 16 vCPUs (AMD EPYC, Intel Xeon).", "r²SCAN relaxation of the stack in our DFT code, 10 runs (384 atoms): 240 to 805 s each on 16 vCPUs (AMD EPYC, Intel Xeon)."]}